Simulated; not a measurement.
{"formula": "CuAlO2", "space_group": "R-3m", "property": "elastic stiffness", "method": {"name": "r²SCAN, from the stresses under strains of about 1% with the atoms relaxed, at 0 K", "program": "dft", "known_error": "In our tests of r²SCAN on semiconductors and insulators without moments, the bulk modulus was typically 6% from the measured one (167 crystals), and the shear modulus 4%, mostly too high (57)."}, "notes": ["The constants are the independent ones, in Voigt's notation, with x along a and y in the plane of a and b.", "The first three moduli are a polycrystal's, as Hill's means of Reuss's and Voigt's bounds, and they give the sound speeds and the Debye temperature. The hydrostatic bulk modulus is a single crystal's, in the limit of zero pressure. The minimum conductivity is Cahill's estimate of what vibrations alone would carry in the same solid fully disordered, at high temperature, and isn't the crystal's.", "An elastically stable crystal can still have unstable vibrations.", "The remaining notes are on the crystal's structure and ground state.", "r²SCAN puts Cu's and Ag's filled d levels too high, so such a compound's gap is typically 0.8 to 1.5 eV too narrow, and can close."], "caution": "Some of these results are doubtful; see the notes after them.", "values": {"bulk_modulus_GPa": 188, "shear_modulus_GPa": 88.6, "young_modulus_GPa": 230, "poisson_ratio": 0.3, "elastically_stable": true, "elastic_constants_GPa": {"C11": 319, "C12": 81.3, "C13": 90.8, "C33": 598, "C44": 42.0, "C14": 2.1}, "density_g_per_cm3": 5.14, "hydrostatic_bulk_modulus_GPa": 181, "bulk_modulus_bounds_GPa": [181, 196], "shear_modulus_bounds_GPa": [71.6, 106], "universal_anisotropy_index": 2.5, "bulk_over_shear_modulus": 2.13, "young_moduli_along_x_y_z_GPa": [290, 290, 557], "linear_compressibilities_along_x_y_z_per_TPa": [2.27, 2.27, 0.98], "longitudinal_sound_speed_km_per_s": 7.72, "transverse_sound_speed_km_per_s": 4.15, "mean_sound_speed_km_per_s": 4.63, "debye_temperature_K": 643, "minimum_lattice_thermal_conductivity_W_per_m_K": 1.9}, "measured": ["The measured bulk modulus is 200 ± 10 GPa, by x-ray diffraction under pressure, on a single crystal (quoted by Garg et al., arXiv:1409.3333, 2014).", "Crystals usually soften as they warm, so a modulus that is measured at room temperature tends to lie below the true one at 0 K.", "Measured: bulk modulus 200 GPa (high-pressure X-ray diffraction).", "Measured: density 5.104 g/cm³ (rhombohedral, X-ray).", "Measured: density 5.06 g/cm³ (delafossite)."], "structure": {"cell": {"a": 2.845, "c": 16.943}, "sites": [["Cu", "3a", 0, 0, 0], ["Al", "3b", 0, 0, 0.5], ["O", "6c", 0, 0, 0.1098]], "relaxed_in": "r²SCAN", "starting_structure": "a calculated one from the Materials Project"}, "ground_state": {"method": "r²SCAN", "program": "dft", "energy_above_hull_meV_per_atom": 0, "magnetic_order": "none"}, "notes_on_the_results": {"notes": ["The crystal is so anisotropic that its polycrystal's shear modulus, and what follows from that, is only a rough guide."]}, "run_times": {"this_property": ["r²SCAN relaxation in a fixed cell for the elastic constants, 4 runs (4 atoms, 500 k-points, 3 steps): 5 to 9 s each on 4 vCPUs (AMD EPYC), summing to 28 s."]}}